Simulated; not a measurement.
{"formula": "Y2Pd2O7", "space_group": "Fd-3m", "property": "phonon spectrum", "method": {"name": "harmonic phonons by finite displacements in r²SCAN", "program": "The DFT code for the forces and phonopy 4.13 for the interpolation, with our own scripts for the force constants and sums", "known_error": "In our tests of r²SCAN on insulators without moments, the highest optical frequency at Γ, without any longitudinal shift, was typically 1.3% from the measured one (91 crystals) and the entropy at 298 K 1.2% (62), with nine in ten within about 6 and 4%, but one soft polar mode was 30% too low."}, "notes": ["The force constants are from frozen waves at 3 distinct wavevectors, on a superlattice that is at least 14 Å across.", "The LO–TO splitting is from Born charges and ε∞ found by perturbation theory with r²SCAN.", "The optical frequencies at Γ are without the shift of the longitudinal modes.", "The sums over the modes are given whether or not the crystal survives to each temperature, and leave out anharmonicity and thermal expansion.", "An instability between the calculated wavevectors could be missed, as could a weak one to a uniform strain.", "The Debye temperature is that of a Debye spectrum with the same mean frequency, and can lie far from the usual one, which rests on the sound waves.", "The dispersion's lines are in the reciprocal axes of the conventional cell, and run from Γ up to the wave that doubles the primitive cell. A point with * is interpolated, which is least sure for the lowest branches, and can make a real mode imaginary. At ζ = 0 the longitudinal modes have their shift for that direction.", "The remaining notes are on the crystal's structure and ground state.", "In our tests on compounds of Rh, Ir, Pd, Pt or Au with oxygen or a halogen, the gap in r²SCAN was typically 30 to 50% narrower than HSE06's, which may itself be too wide."], "values": {"has_imaginary_modes": false, "highest_frequency_cm-1": 679, "optical_frequencies_at_gamma_cm-1": [100, 100, 100, 133, 133, 142, 142, 142, 189, 189, 189, 214, 214, 214, 251, 251, 253, 253, 253, 265, 265, 265, 280, 334, 334, 334, 339, 339, 339, 351, 367, 367, 367, 432, 432, 432, 435, 435, 443, 443, 443, 501, 507, 544, 544, 544, 555, 555, 561, 561, 561, 605, 605, 605, 613, 613, 613, 631, 631, 631, 660, 660, 660], "highest_longitudinal_frequency_at_gamma_cm-1": 665, "frequencies_at_zone_boundary_cm-1": {"L": [90, 90, 102, 105, 105, 141, 141, 152, 152, 176, 178, 184, 184, 192, 198, 198, 214, 214, 223, 229, 245, 245, 252, 252, 280, 303, 320, 321, 332, 332, 340, 345, 355, 355, 375, 375, 417, 417, 445, 459, 463, 463, 465, 465, 472, 497, 497, 516, 516, 520, 552, 576, 586, 586, 605, 605, 612, 628, 628, 632, 636, 636, 639, 666, 666, 678], "X": [104, 104, 115, 115, 123, 123, 137, 137, 170, 170, 183, 183, 198, 198, 199, 199, 205, 205, 218, 218, 241, 241, 265, 265, 277, 277, 317, 317, 319, 319, 348, 348, 357, 357, 381, 381, 419, 419, 451, 451, 467, 467, 478, 478, 488, 488, 489, 489, 490, 490, 568, 568, 590, 590, 606, 606, 624, 624, 631, 631, 636, 636, 659, 659, 676, 676]}, "dispersion_cm-1": {"(ζ, 0, 0)": {"ζ = 0": [0, 0, 0, 100, 100, 100, 133, 133, 142, 142, 164, 189, 189, 198, 214, 214, 214, 251, 251, 253, 253, 254, 265, 265, 265, 280, 334, 334, 339, 339, 339, 340, 351, 367, 367, 367, 432, 432, 435, 435, 443, 443, 443, 460, 501, 507, 544, 544, 546, 555, 555, 561, 561, 561, 605, 605, 613, 613, 613, 631, 631, 631, 660, 660, 660, 665], "ζ = 1/2*": [63, 63, 108, 108, 110, 116, 130, 149, 155, 155, 175, 176, 176, 193, 193, 215, 219, 235, 237, 237, 241, 256, 256, 257, 276, 284, 323, 329, 334, 341, 341, 348, 348, 352, 373, 373, 424, 424, 438, 449, 453, 455, 455, 460, 498, 502, 510, 518, 518, 535, 563, 566, 566, 591, 604, 604, 620, 620, 620, 633, 634, 634, 660, 661, 667, 667], "ζ = 1": [104, 104, 115, 115, 123, 123, 137, 137, 170, 170, 183, 183, 198, 198, 199, 199, 205, 205, 218, 218, 241, 241, 265, 265, 277, 277, 317, 317, 319, 319, 348, 348, 357, 357, 381, 381, 419, 419, 451, 451, 467, 467, 478, 478, 488, 488, 489, 489, 490, 490, 568, 568, 590, 590, 606, 606, 624, 624, 631, 631, 636, 636, 659, 659, 676, 676]}, "(ζ, ζ, 0)": {"ζ = 0": [0, 0, 0, 100, 100, 100, 133, 133, 142, 142, 164, 189, 189, 198, 214, 214, 214, 251, 251, 253, 253, 254, 265, 265, 265, 280, 334, 334, 339, 339, 339, 340, 351, 367, 367, 367, 432, 432, 435, 435, 443, 443, 443, 460, 501, 507, 544, 544, 546, 555, 555, 561, 561, 561, 605, 605, 613, 613, 613, 631, 631, 631, 660, 660, 660, 665], "ζ = 1/2*": [83, 85, 105, 111, 119, 130, 140, 145, 158, 163, 169, 182, 185, 192, 193, 212, 213, 227, 230, 235, 241, 247, 247, 263, 274, 298, 307, 320, 322, 338, 350, 350, 351, 353, 375, 378, 416, 431, 431, 454, 460, 462, 465, 470, 477, 497, 501, 505, 519, 520, 552, 578, 584, 585, 605, 606, 616, 626, 630, 633, 635, 635, 646, 663, 666, 678], "ζ = 1": [104, 104, 115, 115, 123, 123, 137, 137, 170, 170, 183, 183, 198, 198, 199, 199, 205, 205, 218, 218, 241, 241, 265, 265, 277, 277, 317, 317, 319, 319, 348, 348, 357, 357, 381, 381, 419, 419, 451, 451, 467, 467, 478, 478, 488, 488, 489, 489, 490, 490, 568, 568, 590, 590, 606, 606, 624, 624, 631, 631, 636, 636, 659, 659, 676, 676]}, "(ζ, ζ, ζ)": {"ζ = 0": [0, 0, 0, 100, 100, 100, 133, 133, 142, 142, 164, 189, 189, 198, 214, 214, 214, 251, 251, 253, 253, 254, 265, 265, 265, 280, 334, 334, 339, 339, 339, 340, 351, 367, 367, 367, 432, 432, 435, 435, 443, 443, 443, 460, 501, 507, 544, 544, 546, 555, 555, 561, 561, 561, 605, 605, 613, 613, 613, 631, 631, 631, 660, 660, 660, 665], "ζ = 1/4*": [54, 54, 100, 103, 108, 108, 137, 137, 146, 146, 183, 188, 188, 200, 201, 201, 205, 235, 235, 246, 248, 248, 260, 260, 277, 290, 325, 332, 333, 333, 347, 347, 347, 358, 371, 371, 421, 421, 437, 447, 447, 455, 455, 464, 493, 511, 525, 525, 531, 531, 543, 571, 579, 579, 605, 605, 612, 621, 621, 631, 634, 634, 648, 663, 663, 673], "ζ = 1/2": [90, 90, 102, 105, 105, 141, 141, 152, 152, 176, 178, 184, 184, 192, 198, 198, 214, 214, 223, 229, 245, 245, 252, 252, 280, 303, 320, 321, 332, 332, 340, 345, 355, 355, 375, 375, 417, 417, 445, 459, 463, 463, 465, 465, 472, 497, 497, 516, 516, 520, 552, 576, 586, 586, 605, 605, 612, 628, 628, 632, 636, 636, 639, 666, 666, 678]}}, "density_of_states": {"bin_width_cm-1": 40, "percent_of_modes": [0, 1, 7, 6, 9, 7, 8, 4, 9, 3, 4, 9, 7, 2, 5, 12, 6]}, "mean_frequency_cm-1": 376, "mean_frequency_by_element_cm-1": {"Y": 179, "Pd": 264, "O": 464}, "debye_temperature_of_the_mean_frequency_K": 722, "widest_gap_cm-1": 33, "branch_groups": [{"branches": 36, "range_cm-1": [0, 382], "kinetic_energy_percent": {"O": 40, "Y": 32, "Pd": 28}}, {"branches": 18, "range_cm-1": [415, 595], "kinetic_energy_percent": {"O": 91}}, {"branches": 12, "range_cm-1": [604, 679], "kinetic_energy_percent": {"O": 94}}], "zero_point_energy_meV_per_atom": 70.0, "vibrational_free_energy_meV_per_atom": {"50 K": 70, "100 K": 69, "200 K": 61, "298 K": 47, "600 K": -32, "1000 K": -193}, "vibrational_entropy_J_per_K_mol_atoms": {"50 K": 0.7, "100 K": 3.6, "200 K": 10.7, "298 K": 17.3, "600 K": 32.2, "1000 K": 44.3}, "isochoric_heat_capacity_J_per_K_mol_atoms": {"50 K": 2.0, "100 K": 6.7, "200 K": 14.3, "298 K": 18.7, "600 K": 23.0, "1000 K": 24.2}, "isochoric_specific_heat_at_298_K_J_per_g_K": 0.408, "mean_on_site_force_constant_N_per_m": {"Y": 208, "Pd": 562, "O": 223}, "rms_displacement_along_one_axis_at_298_K_Å": {"Y": 0.067, "Pd": 0.048, "O": 0.069}, "rms_displacement_along_one_axis_at_0_K_Å": {"Y": 0.036, "Pd": 0.028, "O": 0.052}}, "structure": {"origin_choice": 2, "cell": {"a": 10.141}, "sites": [["Y", "16c", 0, 0, 0], ["Pd", "16d", 0.5, 0.5, 0.5], ["O", "8a", 0.125, 0.125, 0.125], ["O", "48f", 0.4118, 0.125, 0.125]], "relaxed_in": "r²SCAN", "starting_structure": "a calculated one from the Alexandria database"}, "ground_state": {"method": "r²SCAN", "program": "dft", "energy_above_hull_meV_per_atom": 0, "magnetic_order": "none"}, "notes_on_the_results": {"notes": ["The zone's boundary is listed only where a wave doubles the cell. The softest mode there has 73% of its kinetic energy on Y, 14% on Pd and 13% on O, and moves the atoms mostly across the wavevector. Y moves furthest."]}, "run_times": {"this_property": ["r²SCAN single point (22 atoms, 128 k-points): 11 s on 4 vCPUs (AMD EPYC).", "r²SCAN single point, 19 runs: from 11 s (22 atoms, 128 k-points) to 59 s (44 atoms, 64 k-points) on 16 vCPUs (AMD EPYC), summing to 12 min.", "r²SCAN DFPT permittivity and Born charges with their ground state (22 atoms, 4×4×4 k-mesh, further k-points of its own for the field's response): 17 s on 16 vCPUs (AMD EPYC).", "phonopy, phonon spectrum and thermal properties from given force constants (22 atoms): 4 s on 4 vCPUs (AMD EPYC).", "phonopy, phonon density of states from given force constants (22 atoms): 2 s on 4 vCPUs (AMD EPYC).", "phonopy, phonon dispersion from given force constants (22 atoms): 2 s on 4 vCPUs (AMD EPYC).", "Together these used 3.2 vCPU-hours."]}}